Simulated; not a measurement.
{"formula": "Ca5Al2N4", "space_group": "Cmce", "property": "relaxed structure and formation energy", "method": {"name": "r²SCAN", "program": "dft", "known_error": "On compounds other than oxides and halides in our tests, it missed measured formation enthalpies by 0.06 eV per atom and volumes by 1.6% on average. Its competing phases and elements may have used any of our builds. Put on one zero, their energies agreed within 0.13 meV per atom in nine of ten, but about one magnetic run in fifty ended in another state."}, "notes": ["A learned potential took the relaxation's first steps, and DFT finished it. No distortion of lower symmetry was looked for, except any that an order of spins or orbitals brings, so the crystal may be unstable against one.", "A label such as Ca1 counts that element's sites, in the structure's order.", "The formation energy is relative to fcc Ca, fcc Al and N₂ molecules.", "Our list of phases has no other structure of this formula, so none was compared.", "r²SCAN can give a metal moments that are too large, or that the real one lacks, and can choose the wrong order."], "caution": "Some of these results are doubtful; see the notes after them.", "structure": {"cell": {"a": 4.848, "b": 11.108, "c": 14.425}, "sites": [["Ca", "4a", 0, 0, 0], ["Ca", "8f", 0, 0.1151, 0.3274], ["Ca", "8f", 0, 0.228, 0.5789], ["Al", "8f", 0, 0.0898, 0.8146], ["N", "8f", 0, 0.0752, 0.158], ["N", "8f", 0, 0.1933, 0.916]], "relaxed_in": "r²SCAN", "before_relaxation": {"source": "a guess, made by putting other elements into another crystal's structure, and relaxing or resizing it with learned potentials", "space_group": "Cmce", "cell": {"a": 4.855, "b": 11.123, "c": 14.368}, "sites": [["Ca", "4a", 0, 0, 0], ["Ca", "8f", 0, 0.118, 0.3251], ["Ca", "8f", 0, 0.2291, 0.581], ["Al", "8f", 0, 0.0899, 0.8134], ["N", "8f", 0, 0.0763, 0.1575], ["N", "8f", 0, 0.1919, 0.9167]]}}, "values": {"formation_energy_eV_per_atom": -1.059, "energy_above_hull_meV_per_atom": 38, "cohesive_energy_eV_per_atom": 4.4, "band_gap_eV": 0.0, "states_at_fermi_level_per_eV_per_atom": 0.1, "unenhanced_sommerfeld_coefficient_mJ_per_K2_per_mol_of_atoms": 0.23, "density_g_per_cm3": 2.65, "volume_Å3_per_atom": 17.66, "magnetic_order": "antiferromagnetic", "kind_of_order_is_decided_in_this_method": true, "net_moment_μB_per_formula_unit": 0.0, "dimensions_of_bonding": 3, "is_polar": false, "nearest_neighbours_Å": {"Al–N": 1.86, "Ca–N": 2.43}, "neighbours": {"Ca1": "4 N (2 at 2.43 and 2 at 2.46 Å) [CaN₄ square, angles 81 to 99°]", "Ca2": "4 N (2 at 2.47 and 2 at 2.48 Å) [CaN₄, with angles of 93, 96, 131 and 157°]", "Ca3": "4 N (3 at 2.46 and 1 at 2.51 Å) [CaN₄, with angles of 95, 97 and 162°]", "Al": "2 N at 1.86 and 1.88 Å (116° apart)", "N1": "1 Al at 1.88 Å and 5 Ca at 2.43 to 2.48 Å", "N2": "1 Al at 1.86 Å and 5 Ca (3 at 2.46, 1 at 2.48 and 1 at 2.51 Å)"}, "shortest_distances_of_other_pairs_Å": {"Ca–Al": 2.85, "Al–Al": 3.06, "Ca–Ca": 3.23}, "lowest_mixture_of_other_formulas": [{"formula": "Ca3Al2N4", "space_group": "P2_12_12_1", "share_of_atoms": 0.66, "formation_energy_eV_per_atom": -1.339, "structure_is_from": "the Materials Project"}, {"formula": "Ca2N", "space_group": "R-3m", "share_of_atoms": 0.211, "formation_energy_eV_per_atom": -0.897, "structure_is_from": "the Materials Project"}, {"formula": "Ca8Al3", "space_group": "P-1", "share_of_atoms": 0.129, "formation_energy_eV_per_atom": -0.185, "structure_is_from": "the Materials Project"}], "energy_above_that_mixture_meV_per_atom": 38}, "notes_on_the_results": {"notes": ["The hull is built from a list of measured and predicted phases of these elements, in the same method. Most of those were relaxed by a learned potential and then loosely by DFT, which in a few left the potential's cell as it was. Unlike the crystal, the competing phases and elements weren't searched for opposed orders of spins that no one atom holds, which could lower some of them.", "The states at the Fermi level are averaged over about 0.1 eV. Its bands overlap so little that this average may be what gives it most of them, so they and the Sommerfeld coefficient are only rough.", "Through its 4 N, Ca1 shares edges with 2 Ca, and corners with 12 Ca (Ca–N–Ca 97 to 178°). Through its 4 N, Ca2 shares edges with 4 Ca, and corners with 8 Ca (Ca–N–Ca 98 to 178°). Through its 4 N, Ca3 shares edges with 5 Ca, and corners with 6 Ca (Ca–N–Ca 97 to 162°). That count leaves out Al.", "The relaxed crystal is itself among the listed phases, one built by analogy with a form of Ca₅Ga₂N₄.", "Each spin is spread over several atoms or lies between them. The spin density's absolute value adds up to 0.91 μB per formula unit, and the moments within atomic spheres, without their signs, to 0.07. The state that counts as parallel spins has a net moment of 0.92 μB per formula unit.", "Any gap is under 0.05 eV, as the valence and conduction bands touch or nearly do.", "Its bands, in r²SCAN, touch or overlap only slightly, and that functional can close a real gap."]}, "run_times": {"relaxation_and_ground_state": ["The learned potential PET-MAD, first guess at the structure, which DFT may not use (22 atoms): 15 s on 4 vCPUs (AMD EPYC).", "r²SCAN single point, 2 runs (22 atoms): 19 s (96 k-points, light settings) and 25 s (24 k-points, spin-polarised) on 4 vCPUs (AMD EPYC).", "r²SCAN single point, 9 runs: from 12 s (22 atoms, 96 k-points, spin-polarised, light settings) to 52 s (44 atoms, 48 k-points, spin-polarised, light settings) on 16 vCPUs (AMD EPYC), summing to 3.4 min.", "r²SCAN relaxation, 2 runs (22 atoms, 96 k-points): 14 s (5 steps) and 30 s (spin-polarised, 6 steps) on 16 vCPUs (AMD EPYC).", "r²SCAN single point, 20 runs (spin-polarised, light settings): from 38 s (22 atoms, 40 k-points) to 4.7 min (44 atoms, 24 k-points) on 4 vCPUs (Intel Xeon), summing to 34 min.", "r²SCAN single point, 5 runs (44 atoms, 120 k-points, spin-polarised): 79 s to 6.5 min each on 16 vCPUs (Intel Xeon), summing to 22 min.", "r²SCAN relaxation (44 atoms, 48 k-points, spin-polarised, 5 steps): 2.3 min on 16 vCPUs (Intel Xeon).", "r²SCAN single point with band energies, 3 runs (44 atoms, 120 k-points, spin-polarised): from 6.5 min (bands at 48 k-points) to 11 min (bands at 93 k-points) on 16 vCPUs (Intel Xeon), summing to 24 min.", "Together these used 16 vCPU-hours."]}}